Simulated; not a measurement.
{"formula": "Ti3Ta3Sn2", "space_group": "Pmm2", "property": "magnetic ordering temperature, exchange couplings and magnons", "method": {"name": "r²SCAN linear response, with a classical Monte Carlo", "program": "The DFT code and UppASD 6.0.2"}, "notes": ["The spins are turned slightly, with all the electrons free to relax, and the energy is mapped on E = −Σ J e·e over pairs of unit vectors, so a positive J favours parallel spins.", "The Curie–Weiss temperature is much rougher than an ordering temperature, and can have the wrong sign where couplings compete.", "A coupling's neighbours are the number of such pairs that an atom of its first site has, on average.", "An element's sites are numbered as they come in the structure.", "The values leave out spin–orbit coupling.", "The remaining notes are on the crystal's structure and ground state.", "r²SCAN can give a metal moments that are too large, or that the real one lacks, and can choose the wrong order."], "caution": "Some of these results are doubtful; see the notes after them.", "values": {"curie_temperature_K": 218, "mean_field_temperature_K": 364, "curie_weiss_temperature_K": 362, "model_keeps_the_order": true, "magnon_bandwidth_meV": 365, "mean_spins_with_what_they_induce_μB": {"Ti1": 0.99, "Ti2": 1.3}, "chief_couplings": [{"pair": "Ti2–Ti2", "distance_Å": 2.61, "neighbours": 1, "J_meV": 42.5}, {"pair": "Ti2–Ti2", "distance_Å": 2.64, "neighbours": 1, "J_meV": 31.1}, {"pair": "Ti2–Ti2", "distance_Å": 5.26, "neighbours": 2, "J_meV": -10.8}, {"pair": "Ti2–Ti2", "distance_Å": 5.9, "neighbours": 4, "J_meV": 6.1}, {"pair": "Ti2–Ti2", "distance_Å": 5.9, "neighbours": 4, "J_meV": -1.6}, {"pair": "Ti1–Ti2", "distance_Å": 3.26, "neighbours": 4, "J_meV": 8.5}, {"pair": "Ti1–Ti2", "distance_Å": 4.9, "neighbours": 4, "J_meV": 5.8}]}, "structure": {"cell": {"a": 5.258, "b": 5.292, "c": 5.275}, "sites": [["Ti", "1a", 0, 0, 0], ["Ti", "2f", 0.2514, 0.5, 0.259], ["Ta", "1a", 0, 0, 0.5065], ["Ta", "2h", 0.5, 0.2473, 0.7398], ["Sn", "1b", 0, 0.5, 0.7564], ["Sn", "1c", 0.5, 0, 0.2415]], "relaxed_in": "r²SCAN", "starting_structure": "a calculated one from the Open Quantum Materials Database"}, "ground_state": {"method": "r²SCAN", "program": "dft", "energy_above_hull_meV_per_atom": 72, "magnetic_order": "ferromagnetic"}, "notes_on_the_results": {"notes": ["In this calculation it is a metal. The moments on Ta1 (0.15 μB), Ta2 (0.27 μB), Sn1 (0.11 μB) and Sn2 (0.11 μB) count as induced, and not as spins. Induced moments are by Hirshfeld's partitioning.", "All of one atom's couplings add up to: Ti1 +54.7, Ti2 +107 meV. The model fades them out between 12 and 24 Å, and each sum is of the faded ones, though the chief couplings are given whole.", "In the model this order is stable against every small turn, so no spiral, canting or other order lies lower.", "Pairs with the small moments of Ti1 carry 38% of the couplings. Such moments change their size as they turn, which the model leaves out, so the temperatures are rough. Couplings that oppose this order cancel 36% of those that favour it. The Monte Carlo's figure is sensitive to errors in that share.", "The magnons are from linear spin-wave theory without anisotropy, and the stiffness D of ħω = Dq² is 214 meV Å², the geometric mean of three principal values that run from 160 to 320. That is an exchange stiffness A of 2.1 pJ/m. But the long waves depend too much on distant couplings for that to be given as a value. The higher magnons would be broadened by the electrons' spin flips.", "The response is on a k-mesh of 686 points, with a smearing of 0.1 eV.", "A metal's distant couplings converge slowly. In our test on 142 metals of up to 16 atoms, by the force theorem, a k-mesh 1.5 times as fine, with the couplings faded out by 36 Å, changed the mean-field temperature by a median 1%. It changed those stiffnesses and magnon speeds that we would give as values by a median 3%, and one in ten by over 14%, and it reversed the order's stability against small turns in 9 of the metals.", "The remaining notes are on the crystal's structure and ground state.", "Another structure of this formula, one built by analogy with a form of Ti₃Nb₃Sn₂, in space group R32, lies 7 meV per atom below the crystal."]}, "run_times": {"this_property": ["r²SCAN single point (8 atoms, 96 k-points, spin-polarised, light settings): 25 s on 4 vCPUs (Intel Xeon).", "r²SCAN single point with exchange couplings (8 atoms, 686 k-points, spin-polarised): 16 min on 16 vCPUs (Intel Xeon).", "UppASD, classical Heisenberg Monte Carlo temperature scan with the model's ground state and spin waves (3 spins and 1,768 couplings per cell, supercells of some thousands of spins): 4.5 min on 4 vCPUs (AMD EPYC).", "Together these used 4.6 vCPU-hours."]}}